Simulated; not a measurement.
{"formula": "Sc2Ni15Cu2", "space_group": "R-3m", "property": "magnetic ground state among collinear orders", "method": {"name": "r²SCAN", "program": "dft", "known_error": "On metals of V to Ni other than oxides and halides in our tests, it told rightly whether a magnet has a net moment or is an antiferromagnet in 82 of 96, made strong magnets' net moments 14% too large on average, and gave moments to 13 of 22 that have no magnetic order. Its competing phases and elements may have used any of our builds. Put on one zero, their energies agreed within 0.13 meV per atom in nine of ten, but about one magnetic run in fifty ended in another state."}, "notes": ["The moments are spins alone, and a site's is that within a sphere whose radius is about 0.4 of its atom's shortest bond.", "A label such as Ni1 counts that element's sites, in the structure's order.", "Moments that are too large can reverse the polarisation's sign, as they do in iron.", "In our tests r²SCAN made most magnetic metals' net moments too large, a few by over half. A weak moment can be several times too large, and even a large one may not be real."], "caution": "Some of these results are doubtful; see the notes after them.", "values": {"magnetic_order": "ferromagnetic", "kind_of_order_is_decided_in_this_method": true, "net_moment_μB_per_formula_unit": 6.75, "magnetisation_T": 0.35, "site_moments_μB": {"Sc": -0.12, "Ni1": 0.53, "Ni2": 0.53, "Ni3": 0.54}, "spin_polarisation_at_fermi_level_percent": -67, "list_of_orders": [{"order": "parallel spins", "energy_meV_per_magnetic_atom": 0}, {"order": "spins opposed in 2/3 of the Ni3–Ni3 pairs at 2.34 Å, none of the Ni1–Ni2 pairs at 2.34 Å and all of the Ni3–Ni3 pairs at 3.67 Å (0.2 to 0.6 μB on only 87% of the Ni)", "energy_meV_per_magnetic_atom": 27}, {"order": "spins opposed in none of the Ni3–Ni3 pairs at 2.34 Å, half of the Ni1–Ni2 pairs at 2.34 Å and all of the Ni3–Ni3 pairs at 3.67 Å (0.3 μB on Ni)", "energy_meV_per_magnetic_atom": 28}]}, "structure": {"cell": {"a": 8.11, "c": 11.869}, "sites": [["Sc", "6c", 0, 0, 0.3426], ["Ni", "9d", 0.5, 0, 0.5], ["Ni", "18f", 0.3033, 0, 0], ["Ni", "18h", 0.1651, 0.8349, 0.4878], ["Cu", "6c", 0, 0, 0.0997]], "relaxed_in": "r²SCAN", "starting_structure": "a calculated one from the Alexandria database"}, "ground_state": {"method": "r²SCAN", "program": "dft", "energy_above_hull_meV_per_atom": 38}, "notes_on_the_results": {"notes": ["By their coarse meshes of k-points, the list's energies can be several meV off.", "The polarisation is averaged over about 0.1 eV, and is negative since it favours the minority spin.", "This is the lowest state found from 12 collinear starts. The list's distances and energies, per Ni, are from rougher runs with fewer k-points, on the structure relaxed from parallel spins. With the two compared states relaxed and with the full k-points, the best other state lies 27 meV per Ni higher. The list leaves out further states, from +30 up."]}}